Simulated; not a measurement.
{"formula": "CsTlPbF4", "space_group": "I4mm", "property": "electric field gradients and quadrupole couplings", "method": {"name": "r²SCAN", "program": "dft", "known_error": "In our tests on 74 crystals, 83 quadrupole couplings of various elements lay typically 10% from the measured ones, and within 25% four times in five, though small ones can be far off."}, "notes": ["The gradients are for atoms at rest. Vzz is the tensor's principal value of largest size. A coupling is the size of eQVzz/h, for the isotope's tabulated quadrupole moment Q (Stone, IAEA, INDC(NDS)-0833, 2021). A site's number counts its element's sites in the structure's order.", "Spin–orbit coupling is left out, which can move the gradients at and beside Tl and Pb. In our tests it moved some heavy elements' by next to nothing, and Bi's in Bi₂Se₃ by over half.", "We haven't compared a gradient at Tl and Pb with measurement, so the known error doesn't cover it.", "The remaining notes are on the crystal's structure and ground state.", "Without spin–orbit coupling, the gap in r²SCAN of a halide of Tl or Pb is typically about 10% too narrow.", "With spin–orbit coupling a gap in r²SCAN is usually too narrow, so it needn't be nearer the real one than the gap without."], "values": {"sites": {"Cs": {"Vzz_1e21_V_per_m2": -7.66, "asymmetry": 0.0, "Vzz_axis": "along c (towards a neighbouring F)", "isotope": "133Cs", "quadrupole_coupling_size_MHz": 0.635, "highest_NQR_line_MHz": 0.136}, "Tl": {"Vzz_1e21_V_per_m2": -21.9, "asymmetry": 0.0}, "Pb": {"Vzz_1e21_V_per_m2": -9.75, "asymmetry": 0.0}, "F1": {"Vzz_1e21_V_per_m2": 2.1, "asymmetry": 0.0}, "F2": {"Vzz_1e21_V_per_m2": 3.23, "asymmetry": 0.0}, "F3": {"Vzz_1e21_V_per_m2": 3.67, "asymmetry": 0.1}}}, "structure": {"cell": {"a": 4.782, "c": 14.437}, "sites": [["Cs", "2a", 0, 0, 0], ["Tl", "2a", 0, 0, 0.2947], ["Pb", "2a", 0, 0, 0.6492], ["F", "2a", 0, 0, 0.4641], ["F", "2a", 0, 0, 0.8065], ["F", "4b", 0, 0.5, 0.1592]], "relaxed_in": "r²SCAN", "starting_structure": "a calculated one from the Alexandria database"}, "ground_state": {"method": "r²SCAN", "program": "dft", "energy_above_hull_meV_per_atom": 70, "magnetic_order": "none"}, "run_times": {"this_property": ["r²SCAN single point with electric field gradients (7 atoms, 243 k-points): 19 s on 4 vCPUs (Intel Xeon)."]}}